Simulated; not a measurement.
{"formula": "MnAuZn", "space_group": "P-62m", "property": "orbital make-up of the electronic states", "method": {"name": "r²SCAN, with Löwdin's projections of the states", "program": "our DFT code", "known_error": "In our tests on 61 crystals, our DFT code and VASP agreed within 0.05 eV on a centre and 1 point on a share nine times in ten, but another choice of orbitals often changes a share by 10 to 60% of itself, and typically moves a centre by 0.1 eV, or by 0.3 for an early metal's d and 0.7 for a metal's p."}, "notes": ["Our DFT code projects the states on free atoms' orbitals, made orthogonal by Löwdin's method, and our own script averages over energy, so counts and shares are approximate.", "A shell's centre is the mean energy of the middle 80% of its filled states, over all its element's atoms, and its marks are the means around their 10% and 90% points. Its count includes its share of the bonds, so a formally empty shell has one too.", "In our tests against measurement (in arXiv:1505.05245 and arXiv:2007.11150), r²SCAN put the d states of Zn and Cd 1.6 to 3.2 eV too high.", "Energies are from the Fermi level, and states are counted down to −12 eV, or −17 for Zn 3d. A shell may have gaps between its marks, so its centre is a mean and needn't be a level. Weight in a distant band can pull a mark far out, and the centre too.", "Densities of states are of both spins, and are converged to about 5%, except beside narrow peaks and in dips. Those at the Fermi level are averaged over about 0.1 eV, so beside a steep edge they take in its tail.", "These states are calculated without spin–orbit coupling, which would split Au 5d.", "The remaining notes are on the crystal's structure and ground state.", "r²SCAN can give a metal moments that are too large, or that the real one lacks, and can choose the wrong order.", "r²SCAN's large moments on Mn made several metals' volumes over 5% too large in our tests."], "caution": "Some of these results are doubtful; see the notes after them.", "structure": {"cell": {"a": 7.394, "c": 3.024}, "sites": [["Mn", "3f", 0.3744, 0, 0], ["Au", "1a", 0, 0, 0], ["Au", "2d", "1/3", "2/3", 0.5], ["Zn", "3g", 0.7047, 0, 0.5]], "relaxed_in": "r²SCAN", "starting_structure": "a calculated one from the Alexandria database"}, "values": {"filled_shells": {"Mn 3d": {"electrons_per_atom": 5.6, "centre_eV": -3.25, "lower_mark_eV": -5.2, "upper_mark_eV": -1.6}, "Au 5d": {"electrons_per_atom": 9.7, "centre_eV": -5.26, "lower_mark_eV": -6.9, "upper_mark_eV": -3.5}, "Zn 3d": {"electrons_per_atom": 10.0, "centre_eV": -7.53, "lower_mark_eV": -7.8, "upper_mark_eV": -6.5}}, "states_at_the_fermi_level_per_eV_per_atom": 0.4, "mean_states_per_eV_per_atom_in_ranges_from_the_fermi_level": {"−1.5 to 0 eV": 0.39, "−0.3 to 0 eV": 0.42, "0 to 0.3 eV": 0.35, "0 to 1.5 eV": 0.43}, "shares_at_the_fermi_level_percent": {"Mn 3d": 38, "Au 5d": 4, "Zn 3d": 1, "the rest": 57}, "states_at_the_fermi_level_per_eV_per_atom_of_its_element": {"Mn 3d": 0.46, "Au 5d": 0.053, "Zn 3d": 0.007}}, "ground_state": {"method": "r²SCAN", "program": "our DFT code", "energy_above_hull_meV_per_atom": 22, "magnetic_order": "ferromagnetic"}, "notes_on_the_results": {"notes": ["Within 1.5 eV of the Fermi level the density of states, per eV and atom and averaged over about 0.1 eV, is highest (0.74) at +1.45 eV. Within 1.5 eV of the Fermi level it is lowest (0.24) at +0.65 eV.", "The rest of the states lies in shells that aren't named, such as most elements' outer s, or in no orbital, as between the atoms. At the Fermi level it is so large that the named shells are a poor description. Most metals' empty p shells aren't projected on, so their neighbours' counts and shares take in part of that weight."]}, "run_times": {"this_property": ["Our DFT code, r²SCAN single point with density of states, 2 runs (9 atoms, 2,200-point k-mesh for the density of states, spin-polarised): 60 s (432 k-points) and 2.9 min (1,458 k-points) on 16 vCPUs (Intel Xeon)."]}}